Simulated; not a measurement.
{"material": "amorphous SiO₂/largely crystalline HfO₂ with an oxide layer of Ca, at 3.6×10¹⁴ cations/cm²", "family": "thinner and thicker dipole layers between amorphous silica and largely crystalline hafnia", "design": {"dopant": "Ca", "codopant": null, "share": 50, "cations": 4}, "added_cations_1e14_per_cm2": {"Ca": 3.63}, "method": "Learned potentials made this structure. NEP89 quenched the two films, and PET-MAD relaxed them, and then, with every mass set to 25 u, melted the middle of the stack at 5000 K, held it at 3200 K for 4.5 ps, cooled it to 1400 K in 9 ps and then to 100 K, and relaxed it. r²SCAN at 500 eV (PAW, Γ point, dipole correction) then relaxed it for up to 12 steps, towards 0.12 eV/Å. Atoms tagged 0 stayed where the potentials put them, and those tagged 2 moved as one body. The undoped stacks' and crystalline oxides' values were calculated beforehand in the DFT code, with the same PAW files. A threshold shift is the vacuum step of a blank, which is the same stack with a layer of HfO₂, less this stack's. The blank's layer has as many cations as this one. What HSE06 adds to the blank is taken from a blank with eight. No cell was tested for whether bonds still join the silica to the hafnia.", "check_against_measurements": "At this dose the method failed its check. With La, Al and Y, mean shifts from the blank were 0.165 V off, where predicting no shift gives 0.166, though the three came out in the measured order. From the stack with no layer, which wasn't the check's zero, they were 0.05 V off. The measured values were interpolated or scaled from other doses, and the other elements and quantities are unchecked at this one. No measured shift was compared for Ca.", "limits": "There is no silicon channel, gate metal or fixed charge, and the layer was put at the interface by hand. The potentials have no explicit long-range electrostatics. PET-MAD's energies favour large dipoles more than r²SCAN's do, so it probably exaggerates differences between layers. The slab's free faces can set its gap. The melt's height is fixed by an assumed volume for each oxide, which the added thickness mostly repeats.", "note": "This is one small glass. Its step scatters from glass to glass by 0.6 to 1.2 V, depending on the layer, so only the mean of many is a prediction. A state's shares are as the DFT code divides it among the atoms, and another division would give other shares.", "zero_of_the_shifts": "The blank only adds HfO₂ to HfO₂, which should shift nothing, yet its vacuum step lies 0.21 ± 0.05 V from that of the stack with no layer, for an unknown cause. So the zero of these shifts is unsure by about that much, and those from the blank were mostly more negative than the measured ones.", "threshold_shift_of_all_cells_V": {"mean": -0.455, "standard_error": 0.08, "cells": 128, "mean_from_the_stack_with_no_layer": -0.241}, "r2SCAN": {"vacuum_step_hafnia_less_silica_eV": -0.6, "slab_gap_eV": 4.453, "highest_filled_state_shares": {"O": 0.93, "Si": 0.0, "Hf": 0.04, "Ca": 0.03}, "lowest_empty_state_shares": {"O": 0.39, "Si": 0.0, "Hf": 0.61, "Ca": 0.0}, "threshold_shift_V": -0.482, "largest_force_left_eV_per_angstrom": 0.08, "dopants": {"Ca": {"effective_coordination_number": 5.0, "oxygen_bond_angstrom": 2.339, "share_of_its_oxygens_on_Si": 0.31, "share_of_its_oxygens_on_Hf": 0.81}}, "Si_O_Si_bridges": 44, "oxygens_on_one_Si": 8, "O_O_bonds": 0}, "structure_from_the_learned_potentials": {"cell_angstrom": [10.5, 10.5, 28.0], "elements": "O O Si Si Si Si O Si O O O Si O O O O O O O O Si Si Si Si O O O O O O O Si O O O O O O Si O Si O O O Si Si Si Si O O Si Si Si O O O Si O O O O O O Si Si Si O O O O O O Hf O O O Hf O Hf O O Hf Hf O Hf O O O O Hf O Hf Hf O O O O O O O O O O O O O O O O Hf O O Hf Hf O Hf O O O O Hf Hf Hf O Hf Hf Hf Hf O O O O O O Hf O O O O Hf Hf O O Hf Ca Ca O O Ca O Ca O", "tags": "01000011111001110101001001000010001001101101101111101111101100010011000011211122222122212221112211222121211111121222211212121221121122211211212111111111", "positions_angstrom": [[1.488, 1.186, 7.126], [3.595, 1.096, 10.464], [5.208, 3.607, 6.47], [2.001, 6.512, 8.691], [0.108, 1.765, 7.82], [2.524, 10.424, 6.9], [0.055, 3.324, 11.356], [7.814, 0.627, 12.082], [5.41, 3.836, 12.586], [3.619, 0.633, 13.093], [6.678, 1.723, 11.846], [10.142, 4.735, 8.12], [2.964, 9.984, 8.419], [8.989, 8.154, 10.766], [6.548, 7.773, 9.943], [7.968, 0.354, 13.658], [0.076, 7.246, 5.326], [9.344, 7.308, 13.453], [6.92, 10.474, 6.339], [5.976, 10.198, 15.332], [5.449, 0.636, 6.672], [6.545, 5.991, 6.612], [5.077, 3.446, 14.183], [3.738, 6.014, 6.335], [5.057, 3.62, 8.086], [6.416, 3.58, 10.056], [7.717, 6.801, 5.856], [5.443, 2.107, 5.993], [2.614, 6.814, 5.502], [1.752, 9.341, 5.968], [2.502, 7.223, 10.065], [5.653, 4.68, 9.15], [9.348, 0.839, 7.311], [1.266, 7.563, 7.695], [7.197, 6.588, 12.061], [9.539, 5.99, 7.3], [3.376, 6.123, 7.92], [4.54, 7.488, 11.853], [9.364, 4.342, 10.995], [9.103, 8.836, 6.441], [5.878, 6.863, 11.083], [0.278, 1.598, 9.41], [10.342, 3.314, 7.34], [9.25, 1.041, 11.479], [6.6, 3.296, 11.623], [9.23, 7.217, 6.256], [2.787, 0.436, 11.766], [7.591, 10.402, 15.162], [5.092, 5.635, 10.345], [9.15, 4.369, 9.375], [0.113, 1.75, 11.012], [4.172, 0.146, 9.298], [3.479, 8.289, 10.838], [8.074, 3.941, 11.914], [9.776, 5.822, 11.424], [4.532, 9.239, 10.051], [8.861, 7.043, 11.952], [7.96, 9.428, 8.536], [1.342, 1.128, 11.817], [7.249, 9.929, 11.165], [6.523, 4.466, 6.044], [3.907, 4.44, 5.907], [3.986, 0.092, 6.153], [7.713, 8.88, 10.035], [1.427, 7.761, 6.078], [8.323, 10.082, 7.109], [5.488, 4.793, 14.935], [3.58, 2.969, 14.688], [5.176, 6.732, 6.145], [1.083, 5.178, 8.731], [6.45, 5.825, 8.262], [5.37, 0.556, 8.292], [7.293, 1.528, 18.351], [5.841, 7.503, 14.64], [7.498, 4.294, 20.851], [3.48, 9.112, 15.363], [5.329, 8.426, 16.238], [9.362, 5.053, 15.14], [7.499, 8.074, 22.23], [0.503, 6.828, 20.649], [3.999, 4.299, 20.861], [5.749, 5.41, 21.134], [3.997, 8.077, 22.236], [1.979, 8.175, 18.542], [5.749, 0.166, 21.143], [0.499, 4.298, 20.86], [9.248, 1.529, 22.623], [5.473, 2.435, 17.646], [2.248, 1.533, 22.63], [3.998, 2.829, 22.254], [5.749, 1.531, 22.62], [0.519, 6.866, 18.536], [9.228, 4.51, 17.108], [4.223, 6.522, 16.736], [2.249, 9.226, 22.667], [2.248, 3.978, 22.674], [0.521, 8.283, 16.338], [7.849, 3.358, 17.978], [9.245, 3.974, 22.672], [0.501, 9.552, 20.85], [3.991, 1.58, 20.667], [9.363, 8.144, 18.514], [2.247, 6.783, 22.614], [0.07, 3.012, 17.177], [7.497, 1.576, 20.665], [9.215, 0.554, 18.864], [1.782, 5.894, 14.536], [5.71, 5.995, 19.009], [0.478, 5.702, 16.93], [7.554, 6.99, 18.54], [8.025, 0.753, 16.524], [3.987, 6.828, 20.65], [9.451, 9.629, 17.161], [0.5, 8.076, 22.235], [5.751, 9.222, 22.662], [2.249, 0.172, 21.148], [7.499, 9.548, 20.844], [2.26, 5.697, 19.017], [8.503, 9.098, 15.471], [3.997, 9.553, 20.851], [4.306, 0.882, 14.893], [0.498, 2.829, 22.255], [3.981, 1.471, 18.507], [9.25, 6.779, 22.602], [2.326, 9.496, 17.011], [9.249, 5.409, 21.134], [2.248, 5.416, 21.139], [3.776, 7.048, 18.6], [5.746, 0.416, 19.095], [5.752, 3.975, 22.673], [0.624, 0.258, 17.013], [2.255, 0.288, 19.011], [5.747, 6.782, 22.601], [0.5, 1.581, 20.668], [7.498, 2.827, 22.251], [2.457, 2.806, 18.322], [4.153, 8.92, 17.91], [9.247, 9.219, 22.66], [7.603, 5.886, 16.891], [0.741, 1.675, 18.493], [9.25, 0.166, 21.144], [3.355, 0.82, 16.659], [7.497, 6.822, 20.647], [0.127, 6.648, 15.035], [5.77, 4.573, 17.19], [2.034, 4.027, 16.311], [9.283, 5.583, 18.975], [6.838, 8.523, 17.605], [3.882, 6.599, 14.269], [2.513, 9.32, 11.612], [7.382, 6.023, 14.478], [5.896, 2.107, 14.563]]}, "structure_after_r2SCAN": {"cell_angstrom": [10.5, 10.5, 28.0], "elements": "O O Si Si Si Si O Si O O O Si O O O O O O O O Si Si Si Si O O O O O O O Si O O O O O O Si O Si O O O Si Si Si Si O O Si Si Si O O O Si O O O O O O Si Si Si O O O O O O Hf O O O Hf O Hf O O Hf Hf O Hf O O O O Hf O Hf Hf O O O O O O O O O O O O O O O O Hf O O Hf Hf O Hf O O O O Hf Hf Hf O Hf Hf Hf Hf O O O O O O Hf O O O O Hf Hf O O Hf Ca Ca O O Ca O Ca O", "tags": "01000011111001110101001001000010001001101101101111101111101100010011000011211122222122212221112211222121211111121222211212121221121122211211212111111111", "positions_angstrom": [[1.488, 1.186, 7.126], [3.585, 1.11, 10.442], [5.208, 3.607, 6.47], [2.001, 6.512, 8.691], [0.108, 1.765, 7.82], [2.524, 10.424, 6.9], [0.107, 3.36, 11.348], [7.796, 0.701, 12.046], [5.454, 3.973, 12.53], [3.612, 0.847, 13.071], [6.625, 1.758, 11.774], [10.142, 4.735, 8.12], [2.964, 9.984, 8.419], [9.011, 8.141, 10.672], [6.538, 7.796, 9.928], [7.967, 0.561, 13.633], [0.076, 7.246, 5.326], [9.34, 7.568, 13.382], [6.92, 10.474, 6.339], [5.949, 10.5, 15.303], [5.449, 0.636, 6.672], [6.545, 5.991, 6.612], [5.133, 3.708, 14.148], [3.738, 6.014, 6.335], [5.057, 3.62, 8.086], [6.471, 3.622, 10.035], [7.717, 6.801, 5.856], [5.443, 2.107, 5.993], [2.614, 6.814, 5.502], [1.752, 9.341, 5.968], [2.494, 7.256, 10.061], [5.653, 4.68, 9.15], [9.348, 0.839, 7.311], [1.266, 7.563, 7.695], [7.219, 6.633, 12.04], [9.539, 5.99, 7.3], [3.376, 6.123, 7.92], [4.548, 7.489, 11.84], [9.401, 4.377, 11.02], [9.103, 8.836, 6.441], [5.886, 6.872, 11.066], [0.29, 1.624, 9.401], [10.342, 3.314, 7.34], [9.216, 1.118, 11.412], [6.625, 3.344, 11.61], [9.23, 7.217, 6.256], [2.795, 0.491, 11.773], [7.559, 10.696, 15.153], [5.086, 5.653, 10.324], [9.171, 4.42, 9.401], [0.112, 1.785, 10.998], [4.172, 0.146, 9.298], [3.484, 8.308, 10.847], [8.116, 3.929, 11.909], [9.795, 5.849, 11.506], [4.536, 9.245, 10.048], [8.882, 7.11, 11.923], [7.96, 9.428, 8.536], [1.312, 1.106, 11.794], [7.28, 9.929, 11.194], [6.523, 4.466, 6.044], [3.907, 4.44, 5.907], [3.986, 0.092, 6.153], [7.711, 8.894, 10.032], [1.427, 7.761, 6.078], [8.323, 10.082, 7.109], [5.551, 5.092, 14.834], [3.616, 3.288, 14.63], [5.176, 6.732, 6.145], [1.083, 5.178, 8.731], [6.45, 5.825, 8.262], [5.37, 0.556, 8.292], [7.265, 1.935, 18.317], [5.763, 7.847, 14.574], [7.461, 4.748, 20.823], [3.444, 9.558, 15.359], [5.242, 8.758, 16.188], [9.366, 5.449, 15.13], [7.462, 8.529, 22.202], [0.466, 7.282, 20.62], [3.961, 4.754, 20.832], [5.712, 5.865, 21.106], [3.959, 8.532, 22.208], [1.949, 8.596, 18.548], [5.712, 0.621, 21.114], [0.461, 4.753, 20.832], [9.211, 1.983, 22.595], [5.447, 2.873, 17.622], [2.21, 1.988, 22.602], [3.961, 3.284, 22.226], [5.711, 1.985, 22.592], [0.486, 7.299, 18.516], [9.206, 4.926, 17.096], [4.176, 6.852, 16.688], [2.211, 9.68, 22.639], [2.211, 4.433, 22.645], [0.512, 8.696, 16.337], [7.822, 3.756, 17.926], [9.208, 4.428, 22.644], [0.464, 10.007, 20.822], [3.954, 2.035, 20.639], [9.313, 8.568, 18.487], [2.21, 7.238, 22.586], [0.043, 3.428, 17.158], [7.46, 2.03, 20.637], [9.189, 0.981, 18.829], [1.765, 6.268, 14.518], [5.672, 6.404, 18.972], [0.462, 6.122, 16.906], [7.511, 7.412, 18.508], [7.988, 1.091, 16.486], [3.949, 7.283, 20.622], [9.443, 10.038, 17.143], [0.463, 8.53, 22.207], [5.713, 9.676, 22.634], [2.211, 0.626, 21.12], [7.461, 10.003, 20.816], [2.208, 6.118, 18.991], [8.485, 9.402, 15.484], [3.96, 10.007, 20.822], [4.275, 1.184, 14.88], [0.461, 3.283, 22.227], [3.96, 1.92, 18.485], [9.212, 7.233, 22.574], [2.295, 9.916, 17.025], [9.211, 5.864, 21.106], [2.211, 5.87, 21.111], [3.743, 7.42, 18.573], [5.711, 0.847, 19.058], [5.714, 4.43, 22.645], [0.604, 0.685, 16.991], [2.231, 0.721, 18.979], [5.709, 7.236, 22.573], [0.463, 2.035, 20.64], [7.461, 3.281, 22.223], [2.417, 3.232, 18.288], [4.12, 9.274, 17.878], [9.21, 9.674, 22.632], [7.579, 6.299, 16.86], [0.709, 2.096, 18.473], [9.213, 0.62, 21.115], [3.351, 1.228, 16.656], [7.46, 7.277, 20.618], [0.132, 7.039, 15.025], [5.753, 4.983, 17.138], [1.986, 4.412, 16.296], [9.255, 6.006, 18.944], [6.752, 8.896, 17.555], [3.918, 6.756, 14.22], [2.578, 9.356, 11.674], [7.399, 6.463, 14.51], [5.921, 2.37, 14.569]]}, "run_times": ["melt and quench of 2 cells with the learned potential PET-MAD, 64 runs (152 atoms): 1,801 to 5,402 s each on 4 vCPUs (AMD EPYC, Intel Xeon).", "r²SCAN relaxation, 128 runs (152 atoms): 85 to 883 s each on 16 vCPUs (AMD EPYC, Intel Xeon).", "HSE06 single point, 4 runs (152 atoms): 352 to 643 s each on 16 vCPUs (AMD EPYC, Intel Xeon)."]}